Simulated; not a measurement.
{"formula": "HgSO4", "space_group": "Pmn2_1", "property": "relaxed structure and ground state", "method": {"name": "LAK", "program": "VASP 6.6.1", "in_general": "The crystal is relaxed with density functional theory in VASP, a plane-wave PAW code, using LAK, a meta-GGA functional, with spin. DFT starts from a learned potential's guess (PET-MAD or PET-OMat) where that lies near the starting structure, and from the starting structure too where the guess goes far. A few collinear magnetic orders are tried wherever a moment survives, and the relaxation keeps the starting symmetry unless such an order lowers it. All this is at 0 K, for perfectly ordered crystals, without zero-point energy, spin–orbit coupling, a Hubbard U or long-range dispersion forces. VASP gives the energies, forces and stresses, and our own optimiser moves the atoms and the cell, with the stress corrected for the finite cutoff."}, "structure": {"cell": {"a": 6.718, "b": 4.815, "c": 4.864}, "sites": [["Hg", "2a", 0, 0.1751, 0], ["S", "2a", 0, 0.6754, 0.4904], ["O", "2a", 0, 0.3723, 0.4394], ["O", "2a", 0, 0.7146, 0.7917], ["O", "4b", 0.1751, 0.8102, 0.3582]], "relaxed_in": "LAK", "starting_structure": "a measured one from the Crystallography Open Database", "before_relaxation": {"space_group": "Pmn2_1", "cell": {"a": 6.572, "b": 4.778, "c": 4.812}, "sites": [["Hg", "2a", 0, 0.1724, 0], ["S", "2a", 0, 0.6745, 0.4944], ["O", "2a", 0, 0.3709, 0.432], ["O", "2a", 0, 0.7124, 0.7893], ["O", "4b", 0.1791, 0.8104, 0.3561]]}}, "values": {"volume_Å3_per_atom": 13.11, "density_g_per_cm3": 6.26, "formation_energy_eV_per_atom": -1.145, "band_gap_eV": 1.95, "least_direct_gap_eV": 2.34, "magnetic_order": "none"}, "measured": ["Measured at an unlisted temperature: a = 6.572 Å, b = 4.778 Å and c = 4.812 Å (Zeitschrift für Kristallographie 153, 121, 1980; COD 8103528). The relaxed volume is 4.1% larger. In the measured cell, the relaxed fractional coordinates put every atom within 0.03 Å of its measured place."], "notes_on_the_results": {"notes": ["Relaxed HgSO₄: space group Pmn2_1, 12 atoms in the primitive cell, 13.11 Å³ per atom, 6.26 g/cm³", "Neighbours: Hg has 7 O (4 at 2.29 to 2.44 and 3 at 2.74 to 2.79 Å) [1 more O at 2.89 Å]. S has 4 O (2 at 1.48 and 2 at 1.49 Å). O1 has 1 S at 1.48 Å and 1 Hg at 2.34 Å (S–O–Hg 124°). O2 has 1 S at 1.48 Å and 2 Hg at 2.44 and 2.79 Å. O3 has 1 S at 1.49 Å and 2 Hg at 2.29 and 2.74 Å.", "Formation energy: −1.145 eV per atom, from fcc Hg (space group Fm-3m, not its usual form), orthorhombic S₈ (space group Fddd) and O₂ molecules.", "Magnetism: no moments survive from a start with parallel spins.", "Band gap (LAK): 1.95 eV, indirect, from the zone-boundary point k = (0.5, 0, 0.5) to Γ. The least direct gap is 2.34 eV, at Γ. Here k is in the reciprocal axes of the conventional cell."]}, "run_times": {"this_calculation": ["VASP, LAK single point (12 atoms, 36 k-points, spin-polarised, light settings): 1.9 min on 4 vCPUs (AMD EPYC).", "The learned potential PET-OMat, finite-difference Hessian to precondition DFT's relaxation, 3 runs (12 atoms): 9 to 10 s each on 4 vCPUs (AMD EPYC), summing to 29 s.", "VASP, LAK relaxation, 2 runs (12 atoms, 36 k-points): 3.4 min (3 steps) and 4.9 min (4 steps) on 4 vCPUs (AMD EPYC).", "VASP, LAK relaxation (12 atoms, 144 k-points, 3 steps): 2.1 min on 16 vCPUs (AMD EPYC).", "VASP, LAK single point with band energies (12 atoms, 72 k-points, bands at 141 k-points): 9.6 min on 4 vCPUs (AMD EPYC).", "Together these used 1.9 vCPU-hours."]}}